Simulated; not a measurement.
{"formula": "Ni7Ga", "space_group": "P-6m2", "property": "magnetic ground state among collinear orders", "method": {"name": "r²SCAN", "program": "dft", "known_error": "On metals of V to Ni other than oxides and halides in our tests, it told rightly whether a magnet has a net moment or is an antiferromagnet in 82 of 96, made strong magnets' net moments 14% too large on average, and gave moments to 13 of 22 that have no magnetic order. Its competing phases and elements may have used any of our builds. Put on one zero, their energies agreed within 0.13 meV per atom in nine of ten, but about one magnetic run in fifty ended in another state."}, "notes": ["The moments are spins alone, and a site's is that within a sphere whose radius is about 0.4 of its atom's shortest bond.", "A label such as Ni1 counts that element's sites, in the structure's order.", "Moments that are too large can reverse the polarisation's sign, as they do in iron.", "In our tests r²SCAN made most magnetic metals' net moments too large, a few by over half. A weak moment can be several times too large, and even a large one may not be real."], "caution": "Some of these results are doubtful; see the notes after them.", "structure": {"cell": {"a": 4.962, "c": 4.059}, "sites": [["Ni", "1a", 0, 0, 0], ["Ni", "3j", 0.5036, 0.4964, 0], ["Ni", "3k", 0.8344, 0.1656, 0.5], ["Ga", "1d", "1/3", "2/3", 0.5]], "relaxed_in": "r²SCAN", "starting_structure": "a calculated one from the Alexandria database"}, "values": {"magnetic_order": "ferromagnetic", "kind_of_order_is_decided_in_this_method": true, "net_moment_μB_per_formula_unit": 4.06, "magnetisation_T": 0.55, "site_moments_μB": {"Ni1": 0.8, "Ni2": 0.63, "Ni3": 0.6}, "spin_polarisation_at_fermi_level_percent": -73, "list_of_orders": [{"order": "parallel spins", "energy_meV_per_magnetic_atom": 0}, {"order": "spins opposed in none of the Ni3–Ni3 pairs at 2.46 Å, half of the Ni2–Ni3 pairs at 2.48 Å and none of the Ni1–Ni2 pairs at 2.48 Å (0.2 to 0.8 μB on Ni)", "energy_meV_per_magnetic_atom": 26}, {"order": "spins opposed in 2/3 of the Ni3–Ni3 pairs at 2.46 Å, none of the Ni2–Ni3 pairs at 2.48 Å and 1/3 of the Ni1–Ni2 pairs at 2.48 Å", "energy_meV_per_magnetic_atom": 27}]}, "ground_state": {"method": "r²SCAN", "program": "dft", "energy_above_hull_meV_per_atom": 45}, "notes_on_the_results": {"notes": ["By their coarse meshes of k-points, the list's energies can be several meV off.", "The polarisation is averaged over about 0.1 eV, and is negative since it favours the minority spin.", "Another structure of this formula, one from Alexandria in space group Fm-3m, lies 29 meV per atom below the crystal.", "This is the lowest state found from 12 collinear starts. The list's distances and energies, per Ni, are from rougher runs with fewer k-points, on the structure relaxed from parallel spins. With the two compared states relaxed and with the full k-points, the best other state lies 26 meV per Ni higher. The list leaves out further states, from +46 up."]}}